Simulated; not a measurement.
{"formula": "ZrTiCr4", "space_group": "F-43m", "property": "Bader charges", "method": {"name": "r²SCAN, with Bader's analysis of the density", "program": "our DFT code", "known_error": "In our tests on over 100 crystals, our DFT code's and VASP's mean charges of an element differed by 0.01 e in the median, and by about 0.3 e at most, in perchlorates, where our DFT code's match a calculation with all the electrons."}, "notes": ["A Bader charge is not an oxidation state: in a salt it's usually smaller, and in an alloy it also counts how the atoms share the space.", "Our own script averages the atoms' charges, and gives any maximum of the density on a bond between two like atoms of a non-metal or metalloid to those atoms.", "Electrons between the atoms, as in an electride, count as an atom's unless the density has a maximum there.", "The remaining notes are on the crystal's structure and ground state.", "r²SCAN puts the magnetic metals Cr, Fe and Co too low in energy beside many of their compounds, so one that has been made can seem unstable, most of all where that element is among its competing phases.", "r²SCAN can give a metal moments that are too large, or that the real one lacks, and can choose the wrong order."], "caution": "The crystal's structure or ground state is in some doubt; see the notes after the results.", "structure": {"cell": {"a": 7.118}, "sites": [["Zr", "4a", 0, 0, 0], ["Ti", "4c", 0.25, 0.25, 0.25], ["Cr", "16e", 0.6248, 0.6248, 0.6248]], "relaxed_in": "r²SCAN", "starting_structure": "a calculated one from the Alexandria database"}, "values": {"mean_charges_e": {"Zr": 1.23, "Ti": 1.17, "Cr": -0.6}, "mean_basin_volumes_Å3": {"Zr": 14.8, "Ti": 11.7, "Cr": 15.9}}, "ground_state": {"method": "r²SCAN", "program": "our DFT code", "energy_above_hull_meV_per_atom": 142, "magnetic_order": "antiferromagnetic"}, "notes_on_the_results": {"notes": ["The remaining notes are on the crystal's structure and ground state.", "In its magnetic order, a distortion strains the crystal by up to 2.7% and shifts atoms by up to 0.02 Å, which is averaged out in the structure that is given."]}, "run_times": {"this_property": ["Our DFT code, r²SCAN single point with Bader charges (12 atoms, 500 k-points, spin-polarised): 56 s on 16 vCPUs (AMD EPYC)."]}}